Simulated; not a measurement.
{"formula": "Na2Y(CO3)2(OH)", "space_group": "C2/c", "property": "orbital make-up of the electronic states", "method": {"name": "r²SCAN+rVV10, with Löwdin's projections of the states", "program": "our DFT code", "known_error": "In our tests on 61 crystals, our DFT code and VASP agreed within 0.05 eV on a centre and 1 point on a share nine times in ten, but another choice of orbitals often changes a share by 10 to 60% of itself, and typically moves a centre by 0.1 eV, or by 0.3 for an early metal's d and 0.7 for a metal's p."}, "notes": ["Our DFT code projects the states on free atoms' orbitals, made orthogonal by Löwdin's method, and our own script averages over energy, so counts and shares are approximate.", "A shell's centre is the mean energy of the middle 80% of its filled states, over all its element's atoms, and its marks are the means around their 10% and 90% points. Its count includes its share of the bonds, so a formally empty shell has one too.", "What a shell has below the lowest energy that is counted, as in the 2s bands of N, O and F, is left out, so its count can be short.", "Energies are from the valence-band top, and states are counted down to −12 eV. A shell may have gaps between its marks, so its centre is a mean and needn't be a level. Weight in a distant band can pull a mark far out, and the centre too.", "The shares of the highest filled and the lowest empty state are means over any states that are degenerate with them. Those within 0.3 eV can differ, since a flatter band nearby can outweigh that state.", "The rest of the states lies in shells that aren't named, such as most elements' outer s, or in no orbital, as between the atoms. At the lowest empty state it is so large that the named shells are a poor description. Most metals' empty p shells aren't projected on, so their neighbours' counts and shares take in part of that weight.", "The d shell of Y is wide enough to take in part of the neighbours' states, so its weight in the filled states can be too high.", "The remaining notes are on the crystal's structure and ground state.", "The gap in r²SCAN+rVV10 is typically 20 to 30% too narrow, by our tests."], "values": {"filled_shells": {"Y 4d": {"electrons_per_atom": 1.2, "centre_eV": -3.51, "lower_mark_eV": -7.1, "upper_mark_eV": -1.1}, "H 1s": {"electrons_per_atom": 0.3, "centre_eV": -5.27, "lower_mark_eV": -6.7, "upper_mark_eV": -4.5}, "C 2p": {"electrons_per_atom": 1.4, "centre_eV": -5.96, "lower_mark_eV": -6.7, "upper_mark_eV": -5.0}, "O 2p": {"electrons_per_atom": 4.8, "centre_eV": -2.97, "lower_mark_eV": -6.8, "upper_mark_eV": -0.7}}, "shares_within_0.3_eV_of_the_valence_band_top_percent": {"O 2p": 97, "Y 4d": 2, "the rest": 1}, "shares_within_0.3_eV_of_the_conduction_band_bottom_percent": {"C 2p": 39, "Y 4d": 28, "O 2p": 24, "the rest": 9}, "shares_of_the_highest_filled_state_percent": {"O 2p": 97, "Y 4d": 2, "the rest": 1}, "shares_of_the_lowest_empty_state_percent": {"C 2p": 19, "Y 4d": 15, "O 2p": 13, "H 1s": 1, "the rest": 53}}, "structure": {"cell": {"a": 17.3, "b": 6.081, "c": 11.176, "beta": 95.74}, "sites": [["Na", "8f", 0.11, 0.1043, 0.381], ["Na", "8f", 0.2345, 0.0907, 0.1422], ["Y", "8f", 0.0619, 0.3407, 0.6311], ["H", "8f", 0.1014, 0.3347, 0.8817], ["C", "8f", 0.0659, 0.2042, 0.1163], ["C", "8f", 0.2104, 0.4269, 0.5781], ["O", "8f", 0.0057, 0.313, 0.0689], ["O", "8f", 0.0625, 0.2605, 0.8274], ["O", "8f", 0.0819, 0.0135, 0.0798], ["O", "8f", 0.1092, 0.3005, 0.2002], ["O", "8f", 0.152, 0.4339, 0.4937], ["O", "8f", 0.2004, 0.3075, 0.6716], ["O", "8f", 0.2285, 0.0361, 0.9311]], "relaxed_in": "r²SCAN+rVV10", "starting_structure": "a calculated one from the Materials Project"}, "ground_state": {"method": "r²SCAN+rVV10", "program": "our DFT code", "energy_above_hull_meV_per_atom": 6, "magnetic_order": "none"}, "run_times": {"this_property": ["Our DFT code, r²SCAN+rVV10 single point with density of states (52 atoms, 75 k-points, 500-point k-mesh for the density of states): 4.9 min on 16 vCPUs (AMD EPYC)."]}}